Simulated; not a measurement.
{"formula": "Y6PdTe2", "space_group": "Pnma", "property": "surface energy and work function", "of": {"face": "(1 0 1)", "termination": "Y, with Y at 0.57 Å and Y at 0.67 Å beneath it as cut"}, "method": {"name": "r²SCAN+rVV10 on a slab", "program": "dft", "known_error": "In our r²SCAN tests on four faces of Fe and Ni, work functions were 0.25 to 1.0 eV too low, and Fe's mean surface energy matched measurement; other magnets' are untested."}, "notes": ["The slab was started in the crystal's magnetic order, and no other was tried at the face.", "The surface stress is rough: in our test on one face of a metal, it went from 0.8 to 1.9 N/m with the mesh and the thickness.", "The cut breaks 14.1 Y–Y (3.34 to 3.76 Å) and 12.1 Y–Te (3.07 to 3.28 Å) bonds per nm², for the two new faces together.", "The slab is bare and stoichiometric. A learned potential (PET-OMat) chose its cut and starting positions, from which r²SCAN+rVV10 relaxed it, with its middle held. A reconstruction may have been missed, and no other thickness was tried.", "The values leave out spin–orbit coupling."], "caution": "Some of these results are doubtful; see the notes after them.", "structure": {"cell": {"a": 21.831, "b": 4.017, "c": 11.565}, "sites": [["Y", "4c", 0.0042, 0.25, 0.115], ["Y", "4c", 0.1099, 0.25, 0.7973], ["Y", "4c", 0.1585, 0.25, 0.5225], ["Y", "4c", 0.2637, 0.25, 0.2362], ["Y", "4c", 0.3585, 0.25, 0.5577], ["Y", "4c", 0.4742, 0.25, 0.8806], ["Pd", "4c", 0.4245, 0.25, 0.1258], ["Te", "4c", 0.1238, 0.25, 0.2626], ["Te", "4c", 0.236, 0.25, 0.9512]], "relaxed_in": "r²SCAN+rVV10", "starting_structure": "a calculated one from the Materials Project", "slab": {"atoms": 36, "thickness_A": 10.2, "surface_cell": {"a": 4.02, "b": 24.7, "gamma": 90.0}}}, "values": {"surface_energy_J_per_m2": 1.06, "work_function_eV": 3.35, "tensile_surface_stress_averaged_over_directions_N_per_m": 1.0, "outer_atoms_move_out_from_slab_middle_A": {"Y": -0.08}}, "ground_state": {"method": "r²SCAN+rVV10", "program": "dft", "energy_above_hull_meV_per_atom": 0, "magnetic_order": "ferromagnetic"}, "notes_on_the_results": {"notes": ["The final run, on a finer mesh than the relaxation's, leaves forces of up to 0.09 eV/Å, so the moves are rough.", "Another cut of this face gives 1.08 J/m².", "The remaining notes are on the crystal's structure and ground state.", "One compound that might be among its lowest competing phases, Y₈Te₃ (from the Materials Project, space group C2/m, with 44 atoms in its primitive cell), went uncalculated, so the energy above the hull may be too low.", "DFT often gives a metal weak moments that the real one lacks, so this one's may not be real."]}, "run_times": {"this_property": ["The learned potential PET-OMat, first guess at the structure, which DFT may not use (36 atoms): 8 s on 4 vCPUs (Intel Xeon).", "The learned potential PET-OMat, screening and relaxations of candidate slabs, 4 runs: from 55 s (at most 96 atoms, 1 face) to 3.7 min (at most 108 atoms, 6 faces) on 16 vCPUs (AMD EPYC), summing to 9.4 min.", "r²SCAN+rVV10 relaxation in a fixed cell, with its SCF unconverged, 3 runs (36 atoms, spin-polarised, cell with vacuum): from 14 min (18 k-points) to 25 min (36 k-points) on 16 vCPUs (AMD EPYC), summing to 60 min.", "r²SCAN+rVV10 relaxation in a fixed cell, 3 runs (36 atoms, spin-polarised, cell with vacuum): from 98 min (18 k-points, 4 steps) to 4.2 h (36 k-points, 14 steps) on 32 vCPUs, summing to 8.1 h.", "r²SCAN+rVV10 relaxation in a fixed cell (36 atoms, 18 k-points, spin-polarised, cell with vacuum, 4 steps): 22 min on 16 vCPUs (AMD EPYC).", "r²SCAN+rVV10 single point, with its SCF unconverged, 4 runs (36 atoms, spin-polarised, cell with vacuum): from 24 min (42 k-points) to 41 min (70 k-points) on 16 vCPUs (AMD EPYC), summing to 2.0 h.", "r²SCAN+rVV10 single point, 6 runs (36 atoms, spin-polarised): from 7.3 min (294 k-points) to 1.8 h (42 k-points, cell with vacuum) on 32 vCPUs, summing to 5.5 h.", "r²SCAN+rVV10 single point, 4 runs (36 atoms, spin-polarised): from 12 min (210 k-points) to 41 min (252 k-points) on 16 vCPUs, summing to 94 min.", "Together these used 518 vCPU-hours.", "These runs were for 4 cuts of its faces together."]}}